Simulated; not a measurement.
{"material": "amorphous Ta₀.₉Sr₀.₁O₂.₃₅ on Si", "family": "amorphous insulators on silicon, germanium and other cubic channels", "design": {"channel": "Si", "host": "Ta", "guest": "Sr", "share": 0.1, "nitrogen": 0}, "what": "one cell of amorphous Ta₀.₉Sr₀.₁O₂.₃₅", "formula": "Sr3Ta26O68", "method": "Quenched from the melt with the learned potential PET-MAD, which also gave the vibrations, and relaxed with its cell in r²SCAN (our DFT code). The gap with vibrations is from one snapshot, so its difference from the gap at rest is noisy. A gap is at Γ. It passes over one filled level for every 20 anions, and up to as many empty ones that are spread over fewer than ten atoms. The optical permittivity is from r²SCAN in VASP.", "check_against_measurements": {"summary": "This method failed its check, against internal photoemission from one group on 12 channels and photoemission from seven groups on silicon. Between channels, a change in the insulator's conduction edge over the channel's valence edge was 0.68 eV off (root mean square), where 0.5 was allowed and predicting no change gives 0.70. A change of insulator was 0.69 eV off for electrons, against 0.64, and 0.87 for holes, against 0.92. Without silica, both were about twice as far off as predicting no change. Against internal photoemission, the conduction edges of insulators other than silica lay 0.5 eV too low on silicon, on average, and 0.5 eV too high on germanium. Barriers for holes were 0.7 eV too high on average, and Al₂O₃'s and HfO₂'s on silicon 0.9 to 2.3 eV too high. Nine of the alloy channels weren't compared, SiGe among them. The channel's gap, which the barrier for electrons subtracts, is unchecked, as are the density, the permittivity and the bonds.", "properties": {}}, "caveats": ["By our own rule, a cell is partly crystallised if its cations' strongest Bragg peak is over half a perfect crystal's. Glassy ones have 0.15 to 0.4 of it, and some lie between.", "The hybrid's gaps of these glasses can miss those of real films by about 2 eV either way. Silica's is 9.9 eV against a measured 8.9 (Afanas'ev and Stesmans, 2000)."], "quench_ps": 13.8, "partly_crystallised": false, "density_g_cm3": 6.7, "optical_permittivity_zz": 3.803, "gap_ev": {"r2scan": 4.113, "hse06": 5.199, "dielectric_dependent_pbe0": 6.091, "dielectric_dependent_pbe0_with_vibrations": 5.779}, "cations": {"Sr": {"anions_around": 6.667, "median_bond_angstrom": 2.558}, "Ta": {"anions_around": 5.462, "median_bond_angstrom": 1.945}}, "largest_force_left_ev_angstrom": 0.051, "structure_from_learned_potential": {"lattice_angstrom": [[11.29, 0.0, 0.0], [0.0, 11.29, 0.0], [0.0, 0.0, 11.29]], "sites_fractional": [["Ta", 0.3291, 0.004, 0.1795], ["O", 0.9418, 0.5279, 0.1129], ["Ta", 0.7805, 0.7874, 0.8362], ["O", 0.888, 0.0044, 0.9967], ["O", 0.6445, 0.3675, 0.223], ["O", 0.4401, 0.9078, 0.2565], ["Ta", 0.2716, 0.1217, 0.6083], ["Ta", 0.2118, 0.1258, 0.9274], ["Ta", 0.4905, 0.9147, 0.8999], ["Ta", 0.5989, 0.9807, 0.2213], ["Ta", 0.619, 0.6821, 0.6055], ["Ta", 0.5389, 0.9917, 0.5583], ["Ta", 0.2361, 0.4473, 0.6174], ["O", 0.689, 0.1216, 0.1867], ["O", 0.4632, 0.9414, 0.7454], ["O", 0.3572, 0.5235, 0.1533], ["O", 0.9841, 0.6458, 0.6454], ["O", 0.0031, 0.274, 0.1591], ["Sr", 0.8396, 0.76, 0.3756], ["O", 0.0504, 0.1716, 0.9011], ["O", 0.7049, 0.6154, 0.2328], ["O", 0.4409, 0.3173, 0.0819], ["O", 0.9561, 0.7865, 0.1369], ["O", 0.2793, 0.275, 0.9208], ["O", 0.7638, 0.9088, 0.238], ["O", 0.9562, 0.7541, 0.8501], ["Ta", 0.1194, 0.1812, 0.2489], ["O", 0.7923, 0.7101, 0.9908], ["O", 0.3894, 0.902, 0.5252], ["Ta", 0.9782, 0.4953, 0.7158], ["O", 0.1312, 0.4482, 0.76], ["O", 0.1236, 0.6958, 0.0033], ["O", 0.582, 0.0617, 0.9129], ["O", 0.0118, 0.0343, 0.2203], ["O", 0.9762, 0.1265, 0.6811], ["Ta", 0.5199, 0.454, 0.8035], ["O", 0.2277, 0.8752, 0.1342], ["O", 0.3267, 0.6934, 0.3743], ["O", 0.594, 0.002, 0.4026], ["O", 0.8268, 0.1691, 0.8364], ["Ta", 0.6489, 0.5011, 0.3307], ["O", 0.4774, 0.1055, 0.1637], ["O", 0.9357, 0.524, 0.88], ["O", 0.0426, 0.4299, 0.5563], ["Ta", 0.2204, 0.8285, 0.9702], ["O", 0.9159, 0.9435, 0.4681], ["O", 0.2093, 0.1293, 0.0997], ["Sr", 0.5705, 0.6663, 0.0586], ["O", 0.2161, 0.2712, 0.6036], ["O", 0.3795, 0.5034, 0.9053], ["O", 0.5816, 0.8971, 0.0774], ["O", 0.2839, 0.4446, 0.4515], ["O", 0.0183, 0.9218, 0.712], ["O", 0.2535, 0.0761, 0.3062], ["O", 0.1573, 0.816, 0.5477], ["O", 0.4871, 0.5159, 0.349], ["O", 0.9525, 0.4211, 0.34], ["Ta", 0.9566, 0.6561, 0.0026], ["O", 0.6114, 0.7948, 0.8656], ["O", 0.6413, 0.0892, 0.6636], ["O", 0.8606, 0.2042, 0.4946], ["O", 0.3431, 0.0004, 0.9779], ["Ta", 0.9026, 0.942, 0.1445], ["O", 0.4282, 0.1276, 0.5569], ["Ta", 0.6638, 0.1608, 0.8112], ["Ta", 0.0861, 0.7758, 0.6927], ["O", 0.5718, 0.2971, 0.7822], ["O", 0.7643, 0.6949, 0.702], ["Ta", 0.5892, 0.2469, 0.1211], ["O", 0.6726, 0.6439, 0.4578], ["O", 0.1968, 0.3334, 0.2566], ["Ta", 0.3124, 0.5354, 0.3168], ["O", 0.0533, 0.1867, 0.3999], ["Ta", 0.3126, 0.4147, 0.0235], ["O", 0.6773, 0.2645, 0.9869], ["Ta", 0.3154, 0.7524, 0.5281], ["O", 0.2295, 0.6192, 0.6106], ["O", 0.5986, 0.5314, 0.6815], ["Ta", 0.9849, 0.0785, 0.5187], ["O", 0.2096, 0.7791, 0.7979], ["O", 0.6289, 0.8507, 0.5898], ["O", 0.451, 0.6917, 0.6067], ["O", 0.8081, 0.9443, 0.7966], ["O", 0.7459, 0.4272, 0.4489], ["O", 0.3784, 0.432, 0.6901], ["Ta", 0.9574, 0.0401, 0.8268], ["O", 0.2598, 0.0829, 0.7673], ["O", 0.1485, 0.5639, 0.2762], ["O", 0.1498, 0.4399, 0.052], ["Ta", 0.058, 0.4389, 0.207], ["Ta", 0.8948, 0.3634, 0.4911], ["Sr", 0.8928, 0.3229, 0.9788], ["O", 0.1525, 0.0385, 0.5328], ["O", 0.8521, 0.4009, 0.6618], ["O", 0.6111, 0.5101, 0.9228], ["O", 0.1146, 0.9607, 0.9232], ["O", 0.3847, 0.7832, 0.9574]]}, "structure_after_r2scan": {"lattice_angstrom": [[11.362, -0.478, 0.066], [-0.478, 11.624, -0.393], [0.066, -0.393, 11.396]], "sites_fractional": [["Ta", 0.3319, 0.0223, 0.2046], ["O", 0.9496, 0.54, 0.1136], ["Ta", 0.7856, 0.7997, 0.8574], ["O", 0.8603, 0.9546, 0.968], ["O", 0.6381, 0.3885, 0.2096], ["O", 0.4397, 0.9524, 0.2935], ["Ta", 0.2677, 0.108, 0.6086], ["Ta", 0.2116, 0.0905, 0.9302], ["Ta", 0.4923, 0.9162, 0.9068], ["Ta", 0.5972, 0.0066, 0.231], ["Ta", 0.6167, 0.6718, 0.6223], ["Ta", 0.5465, 0.9729, 0.567], ["Ta", 0.2262, 0.4317, 0.6174], ["O", 0.6856, 0.1487, 0.196], ["O", 0.4754, 0.9234, 0.751], ["O", 0.3755, 0.5148, 0.1583], ["O", 0.9906, 0.6558, 0.6542], ["O", 0.0271, 0.2852, 0.1396], ["Sr", 0.7543, 0.8214, 0.3945], ["O", 0.0473, 0.1191, 0.8955], ["O", 0.667, 0.6364, 0.2435], ["O", 0.4424, 0.3022, 0.0708], ["O", 0.9548, 0.7994, 0.1284], ["O", 0.2364, 0.2576, 0.9421], ["O", 0.7596, 0.9339, 0.2167], ["O", 0.958, 0.7615, 0.8592], ["Ta", 0.1269, 0.1937, 0.2278], ["O", 0.7902, 0.7017, 0.9935], ["O", 0.4128, 0.8659, 0.5249], ["Ta", 0.9731, 0.5053, 0.7028], ["O", 0.1052, 0.4224, 0.7488], ["O", 0.12, 0.6947, 0.0121], ["O", 0.5816, 0.07, 0.9194], ["O", 0.009, 0.0594, 0.1842], ["O", 0.959, 0.1256, 0.6566], ["Ta", 0.5138, 0.4486, 0.7899], ["O", 0.2487, 0.8789, 0.1527], ["O", 0.3349, 0.6518, 0.4029], ["O", 0.6213, 0.9888, 0.4159], ["O", 0.8239, 0.1753, 0.8353], ["Ta", 0.6379, 0.5129, 0.3329], ["O", 0.4776, 0.1181, 0.17], ["O", 0.9432, 0.5321, 0.8719], ["O", 0.0372, 0.4379, 0.5468], ["Ta", 0.2297, 0.822, 0.9915], ["O", 0.9111, 0.9712, 0.4307], ["O", 0.2279, 0.1208, 0.1046], ["Sr", 0.5588, 0.6724, 0.0591], ["O", 0.2277, 0.2556, 0.6133], ["O", 0.3803, 0.4648, 0.9104], ["O", 0.5606, 0.9145, 0.0963], ["O", 0.2631, 0.4193, 0.4534], ["O", 0.0353, 0.9376, 0.729], ["O", 0.2487, 0.1032, 0.3155], ["O", 0.1811, 0.8069, 0.5793], ["O", 0.4788, 0.4847, 0.3653], ["O", 0.9621, 0.4134, 0.3246], ["Ta", 0.9507, 0.6579, 1.0], ["O", 0.6243, 0.8166, 0.8949], ["O", 0.6335, 0.0883, 0.6785], ["O", 0.8657, 0.2193, 0.478], ["O", 0.3481, 0.9935, 0.9663], ["Ta", 0.8999, 0.9423, 0.1253], ["O", 0.4219, 0.0889, 0.5595], ["Ta", 0.657, 0.1764, 0.8243], ["Ta", 0.0869, 0.7917, 0.7163], ["O", 0.5646, 0.2976, 0.7842], ["O", 0.7493, 0.6955, 0.7272], ["Ta", 0.592, 0.2556, 0.1172], ["O", 0.6676, 0.6363, 0.4715], ["O", 0.2284, 0.3454, 0.2305], ["Ta", 0.3124, 0.498, 0.3183], ["O", 0.0653, 0.2028, 0.3807], ["Ta", 0.3158, 0.3953, 0.036], ["O", 0.677, 0.2759, 0.982], ["Ta", 0.3221, 0.7248, 0.5508], ["O", 0.2285, 0.596, 0.6219], ["O", 0.5917, 0.5137, 0.6588], ["Ta", 0.9871, 0.1007, 0.4904], ["O", 0.2093, 0.7813, 0.8151], ["O", 0.6365, 0.8403, 0.5861], ["O", 0.4527, 0.6858, 0.6422], ["O", 0.8045, 0.9286, 0.7575], ["O", 0.7503, 0.436, 0.4198], ["O", 0.3692, 0.4374, 0.6898], ["Ta", 0.9245, 0.0478, 0.7928], ["O", 0.2605, 0.0726, 0.7665], ["O", 0.1629, 0.5577, 0.2772], ["O", 0.1583, 0.453, 0.0473], ["Ta", 0.0577, 0.4541, 0.1911], ["Ta", 0.8888, 0.3763, 0.4705], ["Sr", 0.021, 0.3254, 0.9225], ["O", 0.1384, 0.0391, 0.5236], ["O", 0.8385, 0.426, 0.6408], ["O", 0.598, 0.5418, 0.8953], ["O", 0.1282, 0.9418, 0.9665], ["O", 0.3905, 0.781, 0.963]]}, "run_times": ["r²SCAN and HSE06 on the channel's crystal in our DFT code (8 atoms): 26 s on 16 vCPUs (Intel Xeon).", "melt, quench and vibrations of the glass with PET-MAD, 6 runs (97 atoms): 2,061 to 2,220 s each on 4 vCPUs (AMD EPYC).", "r²SCAN relaxation of the glass in our DFT code, 6 runs (97 atoms): 237 to 556 s each on 16 vCPUs (AMD EPYC, Intel Xeon).", "levels of the glass in our DFT code, once with HSE06 and twice with dielectric-dependent PBE0, 6 runs (97 atoms): 220 to 418 s each on 16 vCPUs (AMD EPYC, Intel Xeon).", "melt and quench of the insulator on the channel with PET-MAD, 10 runs (208 atoms): 887 to 1,554 s each on 16 vCPUs (AMD EPYC).", "r²SCAN relaxation of the stack in our DFT code, 10 runs (208 atoms): 85 to 302 s each on 16 vCPUs (AMD EPYC)."]}